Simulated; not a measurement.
{"formula": "Eu3S4", "space_group": "I-43d", "property": "the f ion's valence, multiplet and levels, and the gap that they leave", "method": {"name": "the Hubbard-I limit, starting from the crystal as relaxed in r²SCAN", "program": "Elk 10.2.4; Quantum ESPRESSO 7.5 for the free ion's tabulated level and orbital", "run_in": "PBEsol", "as_run": ["Hubbard-I limit, from all-electron PBEsol without spin in Elk, with Eu's 4f electrons held in its core. The model omits their mixing with the bands, and their crystal field. The count is changed on every Eu at once, so a dilute one's levels may differ."], "by_quantity": ["effective moment of the f ion: the free ion's multiplets, at 300 K", "position of the lowest empty 4f level, valence of the f ion: Hubbard-I limit"], "in_general": "All-electron PBEsol holds the f electrons in the core. Half an electron more or fewer gives the energy to gain or lose one. The free ion's multiplets are added, scaled to the lanthanides' measured spectra and ionisation energies (NIST). Mixing, crystal field and relaxation are left out. The loss energy is within 0.4 eV of EuO's and Ce₂O₃'s measured gaps, the gain energy 1 eV under Eu₂O₃'s (arXiv:1203.6771, cond-mat/0503667). Elk gives the crystal's levels, Quantum ESPRESSO the free ion's level and orbital, and TRIQS its multiplets. Our own scripts integrate the orbital's repulsion, add these up and choose the valence.", "caveats": ["PBEsol puts the filled bands too high.", "The ground state's runs didn't search the filling of the open d or f shell, so a state of lower energy, perhaps with a gap, may have been missed.", "The f level, and any gap that it sets, moves by about 0.3 eV with the size of the sphere in which the f electrons are held."]}, "notes": ["Hubbard-I limit, from all-electron PBEsol without spin in Elk, with Eu's 4f electrons held in its core. The model omits their mixing with the bands, and their crystal field. The count is changed on every Eu at once, so a dilute one's levels may differ."], "values": {"f_ion's_valence_in_the_Hubbard-I_limit": 2.7, "energy_to_lift_an_f_electron_into_the_empty_bands_in_the_Hubbard-I_limit_in_eV": 2.0, "energy_to_bring_an_electron_from_the_filled_bands_into_the_f_shell_in_the_Hubbard-I_limit_in_eV": 1.1, "gap_in_the_Hubbard-I_limit_where_it_is_zero_or_a_4f_level_sets_it_in_eV": null, "PBEsol_gap_of_the_bands_other_than_f_at_the_valence_in_the_Hubbard-I_limit_in_eV": null, "free_f_ion's_effective_moment_at_300_K_in_μB": 5.2}, "structure": {"cell": {"a": 8.576}, "sites": [["Eu", "12a", 0.375, 0, 0.25], ["S", "16c", 0.0724, 0.0724, 0.0724]], "relaxed_in": "r²SCAN", "starting_structure": "a measured one from the Crystallography Open Database"}, "notes_on_the_results": {"notes": ["Eu is of mixed valence here. The other bands are filled exactly up to a gap when 2/3 of the ions are trivalent, with six 4f electrons, and the rest divalent, with seven 4f electrons, and any change from that costs energy.", "It would cost 2.0 eV to lift an electron from a divalent ion into the empty bands, and 1.1 eV to bring one from the filled bands into a trivalent ion. PBEsol puts the filled bands too high. With Eu³⁺ filling the cells of 15 hosts, the cost of gaining an electron came out 0.2 to 2 eV under the peak of its charge-transfer absorption in them (Dorenbos, J. Mater. Chem. C 11, 8129, 2023), and least so beside Ti, V or S.", "Electrons can hop between the two kinds of ion. Whether those order, and what gap that leaves, would need each site relaxed for its own valence, so no gap is given.", "The free ions' ground multiplets are ⁸S7/2 and ⁷F0, with effective moments at 300 K of 7.9 and 3.1 μB. Their root mean square, weighted by the ions' shares, is 5.2 μB."]}, "run_times": {"this_calculation": ["Elk, PBEsol all-electron ground state with f electrons in the core (14 atoms): 73 s on 16 vCPUs (AMD EPYC)."]}}